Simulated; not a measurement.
{"formula": "Sr19In8N7", "space_group": "Fm-3m", "property": "phonon-limited electrical resistivity", "method": {"name": "An attempt at harmonic phonons and their coupling to the electrons by linear response in r²SCAN, without spin–orbit coupling", "program": "dft", "known_error": "In our tests, several metals that have been made had an imaginary phonon in PBEsol, and of the 48 that didn't, three had one in r²SCAN."}, "notes": ["The second relaxation and the linear response have no dispersion forces."], "values": {"resistivity_300K_microohm_cm": null}, "structure": {"cell": {"a": 15.56}, "sites": [["Sr", "4a", 0, 0, 0], ["Sr", "24e", 0.3335, 0, 0], ["Sr", "48h", 0, 0.165, 0.165], ["In", "32f", 0.3213, 0.3213, 0.3213], ["N", "4b", 0.5, 0.5, 0.5], ["N", "24e", 0.174, 0, 0]], "relaxed_in": "r²SCAN+rVV10", "starting_structure": "a calculated one from the Materials Project"}, "ground_state": {"method": "r²SCAN+rVV10", "program": "dft", "energy_above_hull_meV_per_atom": 0, "magnetic_order": "none"}, "notes_on_the_results": {"notes": ["No value is given. In r²SCAN it has an imaginary harmonic phonon, of 2.9i meV at Γ. The crystal may distort, or be held by its atoms' own motion, or the functional may be wrong. A mode this small can also come from too few k-points. Over the three modes of that frequency, Sr has 94% of the atoms' mean square displacement. Of the mean square motion between Sr and its nearest neighbours (N), 1% is along the bonds and the rest across them. For the linear response, the crystal was first relaxed again in r²SCAN, where its volume is 1.5% larger."]}, "run_times": {"this_property": ["r²SCAN single point (34 atoms, 2×2×2 k-mesh): 13 s on 4 vCPUs (AMD EPYC).", "r²SCAN single point (34 atoms, 5×5×5 k-mesh): 14 s on 16 vCPUs (AMD EPYC).", "r²SCAN relaxation (34 atoms, 4×4×4 k-mesh, 5 steps): 21 s on 16 vCPUs (AMD EPYC).", "r²SCAN DFPT electron–phonon coupling with its ground state, Boltzmann resistivity and Eliashberg equations, stopped early after an imaginary phonon (34 atoms, 3×3×3 k-mesh, 1×1×1 q-mesh): 1.9 min on 60 vCPUs (Intel Xeon).", "Together these used 2.0 vCPU-hours."]}}